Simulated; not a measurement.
{"step": "hfac* → CF3C(O)CC(CF3)O* + H*", "abbreviations": {"hfac": "hexafluoroacetylacetonate, C5HO2F6"}, "face": "θ-CuAl₂(001)", "about": "Part of a network of reactions for the thermal atomic layer deposition of CuAl2 on itself. The slab was cut from the crystal at rev-vdW-DF2's lattice (a = 6.044, c = 4.870 Å), and is 7.1 Å thick, with its lowest 55% of atoms held and Al outermost. In rev-vdW-DF2 it had the lowest surface energy of 29 endings of 9 low-index faces that aren't polar, each in its smallest cell, at chemical potentials midway between those of the film's equilibria with its two neighbouring solids. In rev-vdW-DF2's tests of this slab with Cl, CO and an adatom, a finer k-mesh than the energies' moved an energy of adsorption by up to 0.07 eV (5.8%), a wider cell (where the site was the same) by 0.02 eV (1.8%), and more held layers by 0.10 eV (8.0%), where the percentages are of those energies' mean size. The film is taken to be this form of the crystal, though it may grow in another, or be amorphous.", "method": "Plane-wave PAW DFT in our DFT code. rev-vdW-DF2 made the structures and vibrations, from starts that learned potentials proposed, and r²SCAN+rVV10, optB88-vdW and RPBE are single points on those structures. optB88-vdW is close kin to rev-vdW-DF2, so their agreement shows little, and RPBE has no dispersion, so it binds large fragments too weakly. A star marks what is adsorbed. Each fragment is alone in its cell on a clean face, where a film that grows is crowded and rough. Energies are electronic, with no zero-point energy unless they say so. The slab is Al80Cu30, with its lowest 60 atoms held, in a cell of 1.83 nm² by 25 Å, with a dipole correction. Its k-mesh is 2×2 shifted for structures and 3×3 for energies, which are extrapolated from a Gaussian smearing of 0.2 eV. Each energy had a search for lower electronic states. rev-vdW-DF2's also tested for a magnet, and the other methods have spin only where it found one. Wavenumbers are with the slab held still, so by the reduced mass the stretch of a bond to one of its atoms is too low, by up to about half where that atom is much the lighter. Reactants and products are each at their lowest found, and apart, from runs that aren't among those timed here. Atoms count as bonded within 1.22 times the sum of their covalent radii plus 0.1 Å, and hollows of different stacking aren't told apart.", "search": "The learned potential PET-MAD began 18 scans and 40 guesses with the bonds half made, and refined the lowest, which it also tried at 24 other places. Another learned potential climbed from 32 copies of the lowest tops. DFT tried 3 of the lowest paths, and a lower one may exist. Moves between sites and conformers are taken to be faster than the step. One calculator jumped between all these structures, which is the likely cause of any warning on its trajectory's energy.", "known_errors": ["Against 15 barriers of small molecules on Ru, Rh, Ir and NiAl, derived from measurements (three are those of functionals that match molecular beams, one of them RPBE), the mean absolute error was 0.41 eV (46% of the mean size) in rev-vdW-DF2, 0.50 (55%) in r²SCAN+rVV10, 0.35 (39%) in optB88-vdW and 0.16 (18%) in RPBE. On average rev-vdW-DF2 put the 7 from the gas 0.56 eV (77%) too low, the 5 splittings on the surface 0.29 eV (31%) too low and the 3 recombinations 0.28 eV (22%) too high. In rev-vdW-DF2, 29 differences between them of over 0.2 eV (0.87 on average) were 58% off, and 86% had the right sign. So rev-vdW-DF2 missed our pass mark (0.2 eV and 25%, with differences under 50% off and 85% right in sign). RPBE met it. Trends between faces are barely tested. No measured case had a halogen, a precursor or a large ligand, or was on Mo or a silicide.", "A random 162 steps were searched again on PET-MAD alone, about three times as hard and from another seed. In rev-vdW-DF2 its top was over 0.1 eV lower (about 14% of a typical barrier) in 24, and that much higher in 11. Only 10 of the lower ones were converged saddles that lead to the products, and those were at most 0.5 eV lower.", "As a test of the program alone, VASP made r²SCAN+rVV10 single points on the same structures for 1099 steps of smaller fragments without spin. Its barriers differed from our DFT code's by a mean 0.004 eV (0.6% of their mean size), and by at most 0.03."], "outcome": "The top is a saddle that was converged on DFT's forces, with a negative curvature along its mode. DFT relaxations from its two sides gave the structures before and after it. Those could stop at 0.05 eV/Å, so either may be a shelf and no true minimum.", "top_above_the_reactants_eV": {"rev-vdW-DF2": 2.13, "r²SCAN+rVV10": 2.1, "optB88-vdW": 2.2, "RPBE": 2.04, "range": "0.16 eV, 8% of their mean size (0.10 eV without RPBE)"}, "reaction_energy_eV": {"rev-vdW-DF2": 0.95, "r²SCAN+rVV10": 0.96, "optB88-vdW": 0.93, "RPBE": 0.8, "range": "0.16 eV, 18% of their mean size (0.03 eV without RPBE)", "signs": "agree"}, "rates": {"about": "By transition-state theory, at kT/h over the highest in free energy of the top and the two sides, with no tunnelling, diffusion or count of equivalent paths. Where two fragments meet, a constant is per site, and is to be multiplied by both coverages. The adsorbate's atoms vibrate harmonically on a rigid slab, with imaginary modes and those under 50 cm⁻¹ raised to that, which understates the entropy of what is loosely bound.", "°C": [200, 300, 400], "forward": {"rev-vdW-DF2_zero_point_change_to_the_top_eV": -0.15, "rev-vdW-DF2_prefactor_over_the_top_at_300_°C_per_s": "1.0e+13", "log10_rate_constant_per_s": {"rev-vdW-DF2": [-8.1, -4.3, -1.7], "r²SCAN+rVV10": [-7.8, -4.1, -1.5], "optB88-vdW": [-8.9, -5.0, -2.3], "RPBE": [-7.2, -3.6, -1.1], "range": [1.7, 1.4, 1.2], "range_without_RPBE": [1.1, 0.9, 0.8]}}, "backward": {"rev-vdW-DF2_zero_point_change_to_the_top_eV": -0.02, "rev-vdW-DF2_prefactor_over_the_top_at_300_°C_per_s": "2.5e+12", "log10_rate_constant_per_s": {"rev-vdW-DF2": [0.1, 2.2, 3.8], "r²SCAN+rVV10": [0.5, 2.5, 4.0], "optB88-vdW": [-0.9, 1.4, 3.0], "RPBE": [-0.6, 1.7, 3.3], "range": [1.4, 1.1, 1.0], "range_without_RPBE": [1.4, 1.1, 1.0]}}}, "in_rev-vdW-DF2": {"apart": {"hfac*": "O to 2 Al (×2); C to 1 Al (×2); C to 2 Al", "H*": "H to 1 Al", "CF3C(O)CC(CF3)O*": "O to 1 Al; C to 1 Al; C to 2 Al; O to 2 Al"}, "along_the_path": {"before": {"eV_against_the_top_on_the_structures_mesh": -0.46, "parting_C3–H4_Å": 1.11, "bonded": "O to 2 Al; C to 1 Al; O to 1 Al"}, "top": {"eV_against_the_top_on_the_structures_mesh": 0.0, "parting_C3–H4_Å": 1.75, "bonded": "O to 2 Al; C to 1 Al (×2); H to 1 Al and 1 Cu; O to 1 Al"}, "after": {"eV_against_the_top_on_the_structures_mesh": -0.26, "parting_C3–H4_Å": 2.72, "bonded": "O to 2 Al; C to 1 Al (×2); H to 1 Al and 1 Cu; O to 1 Al"}}, "at_the_top": {"bonds_to_the_slab_Å": {"O1–Al(s)": [1.81, 2.02], "C2–Al(s)": [2.12], "C3–Al(s)": [2.05], "H4–Cu(s)": [1.58], "H4–Al(s)": [2.01], "O6–Al(s)": [1.8]}, "own_bonds_Å": {"O1–C2": 1.49, "C2–C3": 1.48, "C3–C5": 1.36, "C5–O6": 1.34, "C5–C7": 1.52, "C7–F8": 1.38, "C7–F9": 1.35, "C7–F10": 1.35, "C2–C11": 1.51, "C11–F12": 1.38, "C11–F13": 1.36, "C11–F14": 1.35}, "bader_charge_e": -3.35, "bader_charges_e": {"O1": -1.39, "C2": -0.1, "C3": -0.56, "C5": 0.63, "O6": -1.32, "C7": 1.72, "F8": -0.63, "F9": -0.62, "F10": -0.63, "C11": 1.71, "F12": -0.65, "F13": -0.63, "F14": -0.62}, "work_function_eV": {"clean": 4.06, "with_it": 4.72}, "d_band_centre_of_the_bonded_atoms_when_clean_eV": -3.83, "largest_move_of_a_slab_atom_Å": 0.85, "wavenumbers_cm-1": "20 29 51 59 71 98 121 131 175 182 219 238 271 300 313 363 406 446 473 503 505 515 549 585 615 669 684 700 718 773 819 869 979 1005 1050 1096 1136 1152 1201 1229 1320 1549", "structure_Å": "O1 0.00 0.00 1.37; C2 -1.35 0.33 1.91; C3 -1.23 1.80 2.04; H4 -1.64 2.24 0.40; C5 -1.92 2.84 2.59; O6 -1.84 4.07 2.06; C7 -2.96 2.75 3.70; F8 -4.16 2.30 3.19; F9 -3.21 3.94 4.26; F10 -2.61 1.89 4.67; C11 -1.60 -0.59 3.08; F12 -1.37 -1.90 2.72; F13 -2.90 -0.53 3.48; F14 -0.83 -0.35 4.16; Al(s) 0.31 1.88 0.70; Al(s) 0.49 -1.01 -0.05; Al(s) -2.67 0.06 0.28; Cu(s) -2.31 2.21 -1.02; Al(s) -2.17 4.46 0.33"}}, "notes": ["Whatever has over nine atoms other than H is in a wider cell than the rest. Each energy is taken against its own cell's clean slab."], "doubts": ["Some of these results are doubtful; see the notes after them."], "notes_on_the_results": {"doubts": ["hfac* moves an atom of the slab by 0.89 Å, so it doesn't simply lie on the face as that was cut.", "On a rigid slab the saddle has no imaginary mode, so its lowest one is left out of the rates.", "The top moves an atom of the slab by 0.85 Å, so it doesn't simply lie on the face as that was cut."]}, "run_times": ["a search for a fragment's poses with the learned potential PET-MAD (124 atoms): 1,417 s on 16 vCPUs (AMD EPYC).", "a search for a step's saddles with the learned potential PET-MAD (124 atoms): 1,629 s on 16 vCPUs (AMD EPYC).", "rev-vdW-DF2 search for a saddle and its ends in our DFT code, with the learned potential PET-MAD choosing the steps, 2 runs (124 atoms): 845 to 1,138 s each on 16 vCPUs (AMD EPYC).", "rev-vdW-DF2 relaxation of a slab in our DFT code (110 atoms): 31 s on 16 vCPUs (AMD EPYC).", "rev-vdW-DF2 single point on a slab in our DFT code, with a search for lower electronic states, 3 runs (110 to 124 atoms): 31 to 258 s each on 16 vCPUs (AMD EPYC).", "r²SCAN+rVV10 single point on a slab in our DFT code, with a search for lower electronic states, 2 runs (110 to 124 atoms): 165 to 305 s each on 16 vCPUs (AMD EPYC).", "optB88-vdW single point on a slab in our DFT code, with a search for lower electronic states, 2 runs (110 to 124 atoms): 66 to 112 s each on 16 vCPUs (AMD EPYC).", "RPBE single point on a slab in our DFT code, with a search for lower electronic states, 2 runs (110 to 124 atoms): 41 to 92 s each on 16 vCPUs (AMD EPYC).", "searches for saddles and their ends with a learned potential, and not DFT (124 atoms): 34 s on one shared H100.", "rev-vdW-DF2 force constants of an adsorbate by finite differences in our DFT code, 3 runs (124 atoms): 795 to 942 s each on 16 vCPUs (AMD EPYC)."]}